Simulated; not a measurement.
{"material": "amorphous Ge₀.₉Ga₀.₁O₁.₉₅ on 4H-SiC", "family": "amorphous insulators on GaN and silicon carbide", "design": {"channel": "4H-SiC", "host": "Ge", "guest": "Ga", "share": 0.1, "nitrogen": 0}, "what": "one periodic stack of amorphous Ge₀.₉Ga₀.₁O₁.₉₅ and 4H-SiC(0001), with two interfaces", "formula": "Ga4C120Ge33H24O84Si120", "method": "Quenched from the melt with the learned potential PET-MAD, and partly relaxed in r²SCAN with the channel's inner planes held. The barriers use this stack's line-up, HSE06 edges for the channel, and dielectric-dependent PBE0 edges for the vibrating glass. The channel is two mirrored halves, whose backs are capped with hydrogen and face each other across a gap.", "check_against_measurements": {"summary": "Barriers for holes were compared with 18 photoemission values from three groups, mostly of simple oxides on GaN. A change of insulator within one group's values was 0.63 eV off, against 1.03 eV for predicting no change, but among the metal oxides alone it was hardly better than predicting no change. Barriers for electrons failed the same check (1.6 eV off, no better than no change), and oxynitrides, the interface's own dipole and the other properties are unchecked.", "properties": {"barrier for holes": {"bar": "missed, with an error in a change of 0.63 eV, where 0.5 was allowed and predicting no change gives 1.03", "least_change_taken_as_resolved": "0.65 eV"}}, "failed": {"barrier for electrons": "an error in a change of 1.63 eV, against a bar of 0.50 and 1.60 for predicting no change"}}, "known_limit": "Against 12 measured cases on GaN and SiC, ten of this method's conduction edges were within about 0.8 eV, as often high as low. MgO's was about 3 eV too low, and that of an oxide of Al and Ti 1.5 eV too high. So a change in the barrier for electrons between insulators was no better than predicting none.", "caveats": ["By our own rule, a cell is partly crystallised if its cations' strongest Bragg peak is over half a perfect crystal's. Glassy ones have 0.15 to 0.4 of it, and some lie between.", "The hybrid's gaps of these glasses can miss those of real films by about 2 eV either way. Silica's is 9.9 eV against a measured 8.9 (Afanas'ev and Stesmans, 2000), and MgO's barriers on GaN are 2.3 eV for holes and 0.1 for electrons, against a measured 1.2 and 2.8 (Supardan and colleagues, 2019)."], "quench_ps": 14.7, "partly_crystallised": false, "strongest_bragg_peak_of_the_cations": 0.185, "barriers_ev": {"electrons": -0.308, "holes": 3.797}, "r2scan_gap_at_one_k_point_ev": 1.997, "largest_force_left_ev_angstrom": 0.109, "structure_from_learned_potential": {"lattice_angstrom": [[9.228, 5.328, 0.0], [-9.228, 5.328, 0.0], [0.0, 0.0, 47.393]], "sites_fractional": [["Si", 0.9996, 0.503, 0.5781], ["Si", 0.1721, 0.8393, 0.5789], ["Si", 0.9981, 0.005, 0.5792], ["Si", 0.1676, 0.3388, 0.5773], ["Si", 0.3332, 0.6744, 0.5785], ["Si", 0.3342, 0.1753, 0.5801], ["Si", 0.5023, 0.5053, 0.578], ["Si", 0.6644, 0.834, 0.5776], ["Si", 0.5033, 0.0018, 0.578], ["Si", 0.6703, 0.3341, 0.5789], ["Si", 0.8371, 0.6724, 0.5785], ["Si", 0.8372, 0.1695, 0.5777], ["C", 0.1651, 0.6698, 0.5649], ["C", 0.337, 0.008, 0.566], ["C", 0.1668, 0.1698, 0.5653], ["C", 0.335, 0.5059, 0.565], ["C", 0.5002, 0.8358, 0.5639], ["C", 0.5031, 0.3366, 0.5659], ["C", 0.6693, 0.6691, 0.565], ["C", 0.8329, 0.0019, 0.5647], ["C", 0.6699, 0.1686, 0.5652], ["C", 0.8333, 0.5031, 0.5652], ["C", 0.0039, 0.8396, 0.5662], ["C", 0.0012, 0.3371, 0.5646], ["Si", 0.1662, 0.6671, 0.5253], ["Si", 0.3339, 0.0018, 0.5257], ["Si", 0.1667, 0.1667, 0.5255], ["Si", 0.3336, 0.5014, 0.5253], ["Si", 0.4999, 0.8336, 0.5249], ["Si", 0.5005, 0.3335, 0.5257], ["Si", 0.6669, 0.6666, 0.5252], ["Si", 0.8332, 0.0004, 0.5251], ["Si", 0.667, 0.1667, 0.5253], ["Si", 0.8331, 0.5006, 0.5254], ["Si", 0.0009, 0.8346, 0.5257], ["Si", 0.0003, 0.334, 0.525], ["C", 0.1667, 0.5, 0.5119], ["C", 0.3333, 0.8333, 0.5119], ["C", 0.1667, 1.0, 0.5119], ["C", 0.3333, 0.3333, 0.5119], ["C", 0.5, 0.6667, 0.5119], ["C", 0.5, 0.1667, 0.5119], ["C", 0.6667, 0.5, 0.5119], ["C", 0.8333, 0.8333, 0.5119], ["C", 0.6667, 1.0, 0.5119], ["C", 0.8333, 0.3333, 0.5119], ["C", 0.0, 0.6667, 0.5119], ["C", 0.0, 0.1667, 0.5119], ["Si", 0.1667, 0.5, 0.472], ["Si", 0.3333, 0.8333, 0.472], ["Si", 0.1667, 1.0, 0.472], ["Si", 0.3333, 0.3333, 0.472], ["Si", 0.5, 0.6667, 0.472], ["Si", 0.5, 0.1667, 0.472], ["Si", 0.6667, 0.5, 0.472], ["Si", 0.8333, 0.8333, 0.472], ["Si", 0.6667, 1.0, 0.472], ["Si", 0.8333, 0.3333, 0.472], ["Si", 0.0, 0.6667, 0.472], ["Si", 0.0, 0.1667, 0.472], ["C", 0.1667, 0.6667, 0.4587], ["C", 0.3333, 0.0, 0.4587], ["C", 0.1667, 0.1667, 0.4587], ["C", 0.3333, 0.5, 0.4587], ["C", 0.5, 0.8333, 0.4587], ["C", 0.5, 0.3333, 0.4587], ["C", 0.6667, 0.6667, 0.4587], ["C", 0.8333, 0.0, 0.4587], ["C", 0.6667, 0.1667, 0.4587], ["C", 0.8333, 0.5, 0.4587], ["C", 0.0, 0.8333, 0.4587], ["C", 0.0, 0.3333, 0.4587], ["Si", 0.1667, 0.6667, 0.4188], ["Si", 0.3333, 0.0, 0.4188], ["Si", 0.1667, 0.1667, 0.4188], ["Si", 0.3333, 0.5, 0.4188], ["Si", 0.5, 0.8333, 0.4188], ["Si", 0.5, 0.3333, 0.4188], ["Si", 0.6667, 0.6667, 0.4188], ["Si", 0.8333, 0.0, 0.4188], ["Si", 0.6667, 0.1667, 0.4188], ["Si", 0.8333, 0.5, 0.4188], ["Si", 0.0, 0.8333, 0.4188], ["Si", 0.0, 0.3333, 0.4188], ["C", 1.0, 0.5, 0.4057], ["C", 0.1667, 0.8333, 0.4057], ["C", 0.0, 0.0, 0.4057], ["C", 0.1667, 0.3333, 0.4057], ["C", 0.3333, 0.6667, 0.4057], ["C", 0.3333, 0.1667, 0.4057], ["C", 0.5, 0.5, 0.4057], ["C", 0.6667, 0.8333, 0.4057], ["C", 0.5, 1.0, 0.4057], ["C", 0.6667, 0.3333, 0.4057], ["C", 0.8333, 0.6667, 0.4057], ["C", 0.8333, 0.1667, 0.4057], ["Si", 1.0, 0.5, 0.3657], ["Si", 0.1667, 0.8333, 0.3657], ["Si", 0.0, 0.0, 0.3657], ["Si", 0.1667, 0.3333, 0.3657], ["Si", 0.3333, 0.6667, 0.3657], ["Si", 0.3333, 0.1667, 0.3657], ["Si", 0.5, 0.5, 0.3657], ["Si", 0.6667, 0.8333, 0.3657], ["Si", 0.5, 1.0, 0.3657], ["Si", 0.6667, 0.3333, 0.3657], ["Si", 0.8333, 0.6667, 0.3657], ["Si", 0.8333, 0.1667, 0.3657], ["C", 0.1667, 0.6667, 0.3524], ["C", 0.3333, 0.0, 0.3524], ["C", 0.1667, 0.1667, 0.3524], ["C", 0.3333, 0.5, 0.3524], ["C", 0.5, 0.8333, 0.3524], ["C", 0.5, 0.3333, 0.3524], ["C", 0.6667, 0.6667, 0.3524], ["C", 0.8333, 0.0, 0.3524], ["C", 0.6667, 0.1667, 0.3524], ["C", 0.8333, 0.5, 0.3524], ["C", 0.0, 0.8333, 0.3524], ["C", 0.0, 0.3333, 0.3524], ["H", 0.1667, 0.6667, 0.3298], ["H", 0.3333, 0.0, 0.3298], ["H", 0.1667, 0.1667, 0.3298], ["H", 0.3333, 0.5, 0.3298], ["H", 0.5, 0.8333, 0.3298], ["H", 0.5, 0.3333, 0.3298], ["H", 0.6667, 0.6667, 0.3298], ["H", 0.8333, 0.0, 0.3298], ["H", 0.6667, 0.1667, 0.3298], ["H", 0.8333, 0.5, 0.3298], ["H", 0.0, 0.8333, 0.3298], ["H", 0.0, 0.3333, 0.3298], ["Si", 0.0031, 0.5038, 0.0003], ["Si", 0.1586, 0.8306, 0.9984], ["Si", 0.0002, 0.0024, 0.0004], ["Si", 0.1651, 0.3401, 0.001], ["Si", 0.3364, 0.6733, 0.0014], ["Si", 0.3295, 0.1761, 0.9975], ["Si", 0.4989, 0.5007, 0.9999], ["Si", 0.6693, 0.8332, 0.0016], ["Si", 0.4958, 0.0002, 0.9994], ["Si", 0.6638, 0.3309, 0.9991], ["Si", 0.8327, 0.6682, 0.0001], ["Si", 0.8307, 0.163, 0.9987], ["C", 0.168, 0.6698, 0.0137], ["C", 0.3278, 0.0034, 0.0106], ["C", 0.1657, 0.1721, 0.013], ["C", 0.3339, 0.5047, 0.0137], ["C", 0.5009, 0.8368, 0.0135], ["C", 0.4984, 0.3336, 0.0127], ["C", 0.6653, 0.6644, 0.0137], ["C", 0.8344, 0.0014, 0.0141], ["C", 0.6644, 0.1652, 0.0125], ["C", 0.8332, 0.4996, 0.0123], ["C", 0.9982, 0.8346, 0.0137], ["C", 0.9961, 0.3341, 0.0129], ["Si", 0.1669, 0.6674, 0.0533], ["Si", 0.332, 0.0011, 0.0519], ["Si", 0.1668, 0.1675, 0.0529], ["Si", 0.3337, 0.501, 0.0533], ["Si", 0.5, 0.8341, 0.0533], ["Si", 0.4995, 0.3328, 0.0526], ["Si", 0.6666, 0.666, 0.0532], ["Si", 0.8337, 0.0005, 0.0533], ["Si", 0.6662, 0.1662, 0.0526], ["Si", 0.8332, 0.4996, 0.0527], ["Si", 0.9997, 0.8336, 0.0531], ["Si", 0.9988, 0.3331, 0.0529], ["C", 0.1667, 0.5, 0.0663], ["C", 0.3333, 0.8333, 0.0663], ["C", 0.1667, 1.0, 0.0663], ["C", 0.3333, 0.3333, 0.0663], ["C", 0.5, 0.6667, 0.0663], ["C", 0.5, 0.1667, 0.0663], ["C", 0.6667, 0.5, 0.0663], ["C", 0.8333, 0.8333, 0.0663], ["C", 0.6667, 1.0, 0.0663], ["C", 0.8333, 0.3333, 0.0663], ["C", 0.0, 0.6667, 0.0663], ["C", 0.0, 0.1667, 0.0663], ["Si", 0.1667, 0.5, 0.1063], ["Si", 0.3333, 0.8333, 0.1063], ["Si", 0.1667, 1.0, 0.1063], ["Si", 0.3333, 0.3333, 0.1063], ["Si", 0.5, 0.6667, 0.1063], ["Si", 0.5, 0.1667, 0.1063], ["Si", 0.6667, 0.5, 0.1063], ["Si", 0.8333, 0.8333, 0.1063], ["Si", 0.6667, 1.0, 0.1063], ["Si", 0.8333, 0.3333, 0.1063], ["Si", 0.0, 0.6667, 0.1063], ["Si", 0.0, 0.1667, 0.1063], ["C", 0.1667, 0.6667, 0.1196], ["C", 0.3333, 0.0, 0.1196], ["C", 0.1667, 0.1667, 0.1196], ["C", 0.3333, 0.5, 0.1196], ["C", 0.5, 0.8333, 0.1196], ["C", 0.5, 0.3333, 0.1196], ["C", 0.6667, 0.6667, 0.1196], ["C", 0.8333, 0.0, 0.1196], ["C", 0.6667, 0.1667, 0.1196], ["C", 0.8333, 0.5, 0.1196], ["C", 0.0, 0.8333, 0.1196], ["C", 0.0, 0.3333, 0.1196], ["Si", 0.1667, 0.6667, 0.1594], ["Si", 0.3333, 0.0, 0.1594], ["Si", 0.1667, 0.1667, 0.1594], ["Si", 0.3333, 0.5, 0.1594], ["Si", 0.5, 0.8333, 0.1594], ["Si", 0.5, 0.3333, 0.1594], ["Si", 0.6667, 0.6667, 0.1594], ["Si", 0.8333, 0.0, 0.1594], ["Si", 0.6667, 0.1667, 0.1594], ["Si", 0.8333, 0.5, 0.1594], ["Si", 0.0, 0.8333, 0.1594], ["Si", 0.0, 0.3333, 0.1594], ["C", 1.0, 0.5, 0.1726], ["C", 0.1667, 0.8333, 0.1726], ["C", 0.0, 0.0, 0.1726], ["C", 0.1667, 0.3333, 0.1726], ["C", 0.3333, 0.6667, 0.1726], ["C", 0.3333, 0.1667, 0.1726], ["C", 0.5, 0.5, 0.1726], ["C", 0.6667, 0.8333, 0.1726], ["C", 0.5, 1.0, 0.1726], ["C", 0.6667, 0.3333, 0.1726], ["C", 0.8333, 0.6667, 0.1726], ["C", 0.8333, 0.1667, 0.1726], ["Si", 1.0, 0.5, 0.2125], ["Si", 0.1667, 0.8333, 0.2125], ["Si", 0.0, 0.0, 0.2125], ["Si", 0.1667, 0.3333, 0.2125], ["Si", 0.3333, 0.6667, 0.2125], ["Si", 0.3333, 0.1667, 0.2125], ["Si", 0.5, 0.5, 0.2125], ["Si", 0.6667, 0.8333, 0.2125], ["Si", 0.5, 1.0, 0.2125], ["Si", 0.6667, 0.3333, 0.2125], ["Si", 0.8333, 0.6667, 0.2125], ["Si", 0.8333, 0.1667, 0.2125], ["C", 0.1667, 0.6667, 0.2258], ["C", 0.3333, 0.0, 0.2258], ["C", 0.1667, 0.1667, 0.2258], ["C", 0.3333, 0.5, 0.2258], ["C", 0.5, 0.8333, 0.2258], ["C", 0.5, 0.3333, 0.2258], ["C", 0.6667, 0.6667, 0.2258], ["C", 0.8333, 0.0, 0.2258], ["C", 0.6667, 0.1667, 0.2258], ["C", 0.8333, 0.5, 0.2258], ["C", 0.0, 0.8333, 0.2258], ["C", 0.0, 0.3333, 0.2258], ["H", 0.1667, 0.6667, 0.2484], ["H", 0.3333, 0.0, 0.2484], ["H", 0.1667, 0.1667, 0.2484], ["H", 0.3333, 0.5, 0.2484], ["H", 0.5, 0.8333, 0.2484], ["H", 0.5, 0.3333, 0.2484], ["H", 0.6667, 0.6667, 0.2484], ["H", 0.8333, 0.0, 0.2484], ["H", 0.6667, 0.1667, 0.2484], ["H", 0.8333, 0.5, 0.2484], ["H", 0.0, 0.8333, 0.2484], ["H", 0.0, 0.3333, 0.2484], ["Ge", 0.0367, 0.5081, 0.7862], ["Ge", 0.6767, 0.6713, 0.694], ["O", 0.1305, 0.5117, 0.8172], ["O", 0.5546, 0.6801, 0.6696], ["O", 0.4894, 0.5008, 0.6126], ["O", 0.0007, 0.0053, 0.9661], ["O", 0.1718, 0.3659, 0.9666], ["O", 0.2493, 0.8401, 0.7072], ["O", 0.3373, 0.5044, 0.9229], ["O", 0.4279, 0.1711, 0.7125], ["O", 0.3122, 0.2007, 0.9627], ["Ge", 0.7665, 0.2089, 0.8795], ["O", 0.4401, 0.1051, 0.846], ["Ge", 0.5999, 0.3326, 0.7108], ["O", 0.9843, 0.0112, 0.6137], ["O", 0.672, 0.8266, 0.968], ["Ge", 0.5944, 0.1517, 0.8251], ["O", 0.852, 0.1817, 0.6127], ["O", 0.8195, 0.5014, 0.6574], ["O", 0.675, 0.2189, 0.9086], ["O", 0.5466, 0.7222, 0.799], ["O", 0.8374, 0.6641, 0.9659], ["Ge", 0.4798, 0.0789, 0.6871], ["O", 0.7667, 0.0011, 0.6589], ["O", 0.0244, 0.7467, 0.9129], ["Ge", 0.6881, 0.3906, 0.778], ["O", 0.003, 0.0127, 0.8629], ["Ga", 0.7777, 0.9807, 0.9451], ["O", 0.0723, 0.6826, 0.7766], ["O", 0.3162, 0.8026, 0.9147], ["O", 0.2415, 0.4224, 0.8638], ["Ge", 0.9149, 0.0925, 0.637], ["Ge", 0.1698, 0.3819, 0.8976], ["O", 0.9865, 0.4943, 0.6126], ["O", 0.3468, 0.6346, 0.7092], ["Ge", 0.0118, 0.0421, 0.826], ["O", 0.3603, 0.79, 0.7569], ["O", 0.1974, 0.2496, 0.917], ["Ge", 0.2687, 0.9637, 0.8361], ["Ge", 0.2, 0.8648, 0.9019], ["O", 0.1785, 0.5646, 0.6625], ["O", 0.4813, 0.9867, 0.9649], ["O", 0.3691, 0.0051, 0.6579], ["O", 0.963, 0.2493, 0.8856], ["O", 0.3307, 0.6969, 0.6122], ["O", 0.6987, 0.9714, 0.7639], ["Ge", 0.3868, 0.8142, 0.7206], ["O", 0.6217, 0.0066, 0.8182], ["O", 0.5969, 0.4888, 0.7009], ["O", 0.6812, 0.322, 0.6135], ["O", 0.0004, 0.545, 0.7066], ["Ge", 0.197, 0.3977, 0.8276], ["O", 0.1722, 0.3416, 0.612], ["Ga", 0.6114, 0.8451, 0.6455], ["O", 0.1318, 0.8045, 0.9646], ["Ge", 0.2434, 0.8361, 0.7757], ["Ge", 0.6782, 0.9062, 0.7989], ["O", 0.9476, 0.9563, 0.7578], ["O", 0.869, 0.0825, 0.7134], ["O", 0.3329, 0.4242, 0.6622], ["Ge", 0.8922, 0.6813, 0.6474], ["O", 0.7322, 0.0297, 0.873], ["O", 0.9161, 0.0002, 0.9179], ["O", 0.2283, 0.9743, 0.7589], ["Ge", 0.6687, 0.356, 0.9292], ["O", 0.0906, 0.4345, 0.7594], ["O", 0.059, 0.1603, 0.6619], ["O", 0.8385, 0.9236, 0.8134], ["O", 0.7021, 0.3734, 0.7416], ["O", 0.3376, 0.6828, 0.9646], ["O", 0.822, 0.7582, 0.6707], ["O", 0.5038, 0.9903, 0.6124], ["O", 0.6499, 0.312, 0.9652], ["O", 0.4898, 0.4952, 0.9658], ["O", 0.1149, 0.3555, 0.7058], ["O", 0.6638, 0.8253, 0.6111], ["Ge", 0.8002, 0.9444, 0.7387], ["O", 0.9083, 0.3101, 0.6608], ["Ge", 0.1969, 0.5184, 0.9467], ["O", 0.8379, 0.5004, 0.9238], ["O", 0.1899, 0.8489, 0.6133], ["Ge", 0.8992, 0.0539, 0.8842], ["Ge", 0.9676, 0.6508, 0.9447], ["O", 0.0561, 0.2212, 0.8195], ["Ge", 0.0411, 0.1628, 0.6984], ["O", 0.4241, 0.7964, 0.6583], ["Ga", 0.1186, 0.0649, 0.9351], ["Ge", 0.3818, 0.3691, 0.9388], ["Ge", 0.8373, 0.38, 0.6345], ["Ge", 0.0376, 0.4397, 0.6834], ["O", 0.567, 0.2266, 0.7945], ["O", 0.7371, 0.2738, 0.848], ["O", 0.3166, 0.8818, 0.8091], ["Ge", 0.3447, 0.8659, 0.6318], ["O", 0.0688, 0.7641, 0.6614], ["O", 0.1503, 0.0064, 0.8176], ["O", 0.8443, 0.6849, 0.6129], ["O", 0.4061, 0.4975, 0.7535], ["O", 0.6469, 0.2485, 0.683], ["O", 0.8299, 0.1494, 0.9647], ["O", 0.1931, 0.8501, 0.8649], ["Ga", 0.246, 0.4833, 0.7381], ["Ge", 0.3566, 0.6021, 0.6696], ["O", 0.8515, 0.4199, 0.7927], ["O", 0.3326, 0.2027, 0.6149], ["Ge", 0.4552, 0.8601, 0.939], ["O", 0.3577, 0.4298, 0.8116], ["O", 0.0973, 0.479, 0.9153], ["Ge", 0.3301, 0.3589, 0.6282], ["O", 0.5148, 0.3618, 0.9179], ["O", 0.5344, 0.9668, 0.7068], ["O", 0.1512, 0.1109, 0.7158], ["O", 0.0291, 0.5242, 0.9649], ["O", 0.6859, 0.7732, 0.7235], ["Ge", 0.0701, 0.7289, 0.6974], ["O", 0.2423, 0.0315, 0.9148], ["Ge", 0.4871, 0.5451, 0.7869], ["O", 0.6138, 0.9119, 0.922], ["O", 0.985, 0.7957, 0.7192], ["O", 0.6395, 0.5215, 0.7861], ["Ge", 0.0875, 0.9588, 0.7382]]}, "structure_after_r2scan": {"lattice_angstrom": [[9.228, 5.328, 0.0], [-9.228, 5.328, 0.0], [0.0, 0.0, 47.393]], "sites_fractional": [["Si", 0.0007, 0.5006, 0.5777], ["Si", 0.1721, 0.8365, 0.5791], ["Si", 0.9981, 0.0039, 0.579], ["Si", 0.1678, 0.3357, 0.5774], ["Si", 0.3327, 0.6704, 0.5779], ["Si", 0.3344, 0.1713, 0.5795], ["Si", 0.5021, 0.5026, 0.5778], ["Si", 0.6645, 0.8308, 0.5777], ["Si", 0.5028, 0.9986, 0.578], ["Si", 0.67, 0.3317, 0.5786], ["Si", 0.8377, 0.6687, 0.5791], ["Si", 0.8354, 0.1672, 0.5771], ["C", 0.1652, 0.6677, 0.5647], ["C", 0.3367, 0.0048, 0.566], ["C", 0.167, 0.1676, 0.5652], ["C", 0.3346, 0.5029, 0.5649], ["C", 0.5005, 0.833, 0.564], ["C", 0.5031, 0.3344, 0.5658], ["C", 0.6701, 0.6666, 0.5653], ["C", 0.832, 0.9998, 0.5649], ["C", 0.6685, 0.1659, 0.565], ["C", 0.834, 0.501, 0.5652], ["C", 0.0035, 0.8375, 0.5667], ["C", 0.0013, 0.3342, 0.5646], ["Si", 0.166, 0.6668, 0.5252], ["Si", 0.3338, 0.0012, 0.5256], ["Si", 0.1667, 0.1663, 0.5253], ["Si", 0.3335, 0.5008, 0.5251], ["Si", 0.5001, 0.8331, 0.5249], ["Si", 0.5007, 0.3332, 0.5255], ["Si", 0.6672, 0.6661, 0.5253], ["Si", 0.8329, 0.0, 0.5251], ["Si", 0.6667, 0.166, 0.5251], ["Si", 0.8331, 0.5004, 0.5253], ["Si", 0.0009, 0.8342, 0.5258], ["Si", 0.0005, 0.3335, 0.5249], ["C", 0.1667, 0.5, 0.5119], ["C", 0.3333, 0.8333, 0.5119], ["C", 0.1667, 1.0, 0.5119], ["C", 0.3333, 0.3333, 0.5119], ["C", 0.5, 0.6667, 0.5119], ["C", 0.5, 0.1667, 0.5119], ["C", 0.6667, 0.5, 0.5119], ["C", 0.8333, 0.8333, 0.5119], ["C", 0.6667, 1.0, 0.5119], ["C", 0.8333, 0.3333, 0.5119], ["C", 0.0, 0.6667, 0.5119], ["C", 0.0, 0.1667, 0.5119], ["Si", 0.1667, 0.5, 0.472], ["Si", 0.3333, 0.8333, 0.472], ["Si", 0.1667, 1.0, 0.472], ["Si", 0.3333, 0.3333, 0.472], ["Si", 0.5, 0.6667, 0.472], ["Si", 0.5, 0.1667, 0.472], ["Si", 0.6667, 0.5, 0.472], ["Si", 0.8333, 0.8333, 0.472], ["Si", 0.6667, 1.0, 0.472], ["Si", 0.8333, 0.3333, 0.472], ["Si", 0.0, 0.6667, 0.472], ["Si", 0.0, 0.1667, 0.472], ["C", 0.1667, 0.6667, 0.4587], ["C", 0.3333, 0.0, 0.4587], ["C", 0.1667, 0.1667, 0.4587], ["C", 0.3333, 0.5, 0.4587], ["C", 0.5, 0.8333, 0.4587], ["C", 0.5, 0.3333, 0.4587], ["C", 0.6667, 0.6667, 0.4587], ["C", 0.8333, 0.0, 0.4587], ["C", 0.6667, 0.1667, 0.4587], ["C", 0.8333, 0.5, 0.4587], ["C", 0.0, 0.8333, 0.4587], ["C", 0.0, 0.3333, 0.4587], ["Si", 0.1667, 0.6667, 0.4188], ["Si", 0.3333, 0.0, 0.4188], ["Si", 0.1667, 0.1667, 0.4188], ["Si", 0.3333, 0.5, 0.4188], ["Si", 0.5, 0.8333, 0.4188], ["Si", 0.5, 0.3333, 0.4188], ["Si", 0.6667, 0.6667, 0.4188], ["Si", 0.8333, 0.0, 0.4188], ["Si", 0.6667, 0.1667, 0.4188], ["Si", 0.8333, 0.5, 0.4188], ["Si", 0.0, 0.8333, 0.4188], ["Si", 0.0, 0.3333, 0.4188], ["C", 1.0, 0.5, 0.4057], ["C", 0.1667, 0.8333, 0.4057], ["C", 0.0, 0.0, 0.4057], ["C", 0.1667, 0.3333, 0.4057], ["C", 0.3333, 0.6667, 0.4057], ["C", 0.3333, 0.1667, 0.4057], ["C", 0.5, 0.5, 0.4057], ["C", 0.6667, 0.8333, 0.4057], ["C", 0.5, 1.0, 0.4057], ["C", 0.6667, 0.3333, 0.4057], ["C", 0.8333, 0.6667, 0.4057], ["C", 0.8333, 0.1667, 0.4057], ["Si", 1.0, 0.5, 0.3657], ["Si", 0.1667, 0.8333, 0.3657], ["Si", 0.0, 0.0, 0.3657], ["Si", 0.1667, 0.3333, 0.3657], ["Si", 0.3333, 0.6667, 0.3657], ["Si", 0.3333, 0.1667, 0.3657], ["Si", 0.5, 0.5, 0.3657], ["Si", 0.6667, 0.8333, 0.3657], ["Si", 0.5, 1.0, 0.3657], ["Si", 0.6667, 0.3333, 0.3657], ["Si", 0.8333, 0.6667, 0.3657], ["Si", 0.8333, 0.1667, 0.3657], ["C", 0.1667, 0.6667, 0.3524], ["C", 0.3333, 0.0, 0.3524], ["C", 0.1667, 0.1667, 0.3524], ["C", 0.3333, 0.5, 0.3524], ["C", 0.5, 0.8333, 0.3524], ["C", 0.5, 0.3333, 0.3524], ["C", 0.6667, 0.6667, 0.3524], ["C", 0.8333, 0.0, 0.3524], ["C", 0.6667, 0.1667, 0.3524], ["C", 0.8333, 0.5, 0.3524], ["C", 0.0, 0.8333, 0.3524], ["C", 0.0, 0.3333, 0.3524], ["H", 0.1667, 0.6667, 0.3298], ["H", 0.3333, 0.0, 0.3298], ["H", 0.1667, 0.1667, 0.3298], ["H", 0.3333, 0.5, 0.3298], ["H", 0.5, 0.8333, 0.3298], ["H", 0.5, 0.3333, 0.3298], ["H", 0.6667, 0.6667, 0.3298], ["H", 0.8333, 0.0, 0.3298], ["H", 0.6667, 0.1667, 0.3298], ["H", 0.8333, 0.5, 0.3298], ["H", 0.0, 0.8333, 0.3298], ["H", 0.0, 0.3333, 0.3298], ["Si", 0.0025, 0.5009, 0.0004], ["Si", 0.1579, 0.8278, 0.9986], ["Si", 0.9993, 0.9993, 0.0008], ["Si", 0.1644, 0.3367, 0.0011], ["Si", 0.3357, 0.6695, 0.0017], ["Si", 0.329, 0.1719, 0.9981], ["Si", 0.4983, 0.4976, 0.9999], ["Si", 0.6677, 0.8302, 0.0016], ["Si", 0.4956, 0.9972, 0.9996], ["Si", 0.6631, 0.3277, 0.9991], ["Si", 0.8318, 0.6659, 0.0001], ["Si", 0.8303, 0.1603, 0.9987], ["C", 0.1676, 0.6672, 0.0135], ["C", 0.3277, 0.0003, 0.0107], ["C", 0.1651, 0.1693, 0.0131], ["C", 0.3334, 0.5015, 0.0136], ["C", 0.5001, 0.8339, 0.0136], ["C", 0.4983, 0.3311, 0.0127], ["C", 0.6645, 0.6621, 0.0136], ["C", 0.8333, 0.9985, 0.0141], ["C", 0.6642, 0.1628, 0.0125], ["C", 0.8325, 0.4972, 0.0121], ["C", 0.9976, 0.8321, 0.0138], ["C", 0.9956, 0.3316, 0.0128], ["Si", 0.1668, 0.6669, 0.0533], ["Si", 0.3318, 0.0005, 0.0521], ["Si", 0.1666, 0.1671, 0.053], ["Si", 0.3336, 0.5005, 0.0534], ["Si", 0.4999, 0.8335, 0.0534], ["Si", 0.4995, 0.3324, 0.0527], ["Si", 0.6665, 0.6655, 0.0532], ["Si", 0.8335, 0.9999, 0.0533], ["Si", 0.6662, 0.1657, 0.0526], ["Si", 0.8331, 0.499, 0.0527], ["Si", 0.9995, 0.8331, 0.0531], ["Si", 0.9986, 0.3326, 0.0529], ["C", 0.1667, 0.5, 0.0663], ["C", 0.3333, 0.8333, 0.0663], ["C", 0.1667, 1.0, 0.0663], ["C", 0.3333, 0.3333, 0.0663], ["C", 0.5, 0.6667, 0.0663], ["C", 0.5, 0.1667, 0.0663], ["C", 0.6667, 0.5, 0.0663], ["C", 0.8333, 0.8333, 0.0663], ["C", 0.6667, 1.0, 0.0663], ["C", 0.8333, 0.3333, 0.0663], ["C", 0.0, 0.6667, 0.0663], ["C", 0.0, 0.1667, 0.0663], ["Si", 0.1667, 0.5, 0.1063], ["Si", 0.3333, 0.8333, 0.1063], ["Si", 0.1667, 1.0, 0.1063], ["Si", 0.3333, 0.3333, 0.1063], ["Si", 0.5, 0.6667, 0.1063], ["Si", 0.5, 0.1667, 0.1063], ["Si", 0.6667, 0.5, 0.1063], ["Si", 0.8333, 0.8333, 0.1063], ["Si", 0.6667, 1.0, 0.1063], ["Si", 0.8333, 0.3333, 0.1063], ["Si", 0.0, 0.6667, 0.1063], ["Si", 0.0, 0.1667, 0.1063], ["C", 0.1667, 0.6667, 0.1196], ["C", 0.3333, 0.0, 0.1196], ["C", 0.1667, 0.1667, 0.1196], ["C", 0.3333, 0.5, 0.1196], ["C", 0.5, 0.8333, 0.1196], ["C", 0.5, 0.3333, 0.1196], ["C", 0.6667, 0.6667, 0.1196], ["C", 0.8333, 0.0, 0.1196], ["C", 0.6667, 0.1667, 0.1196], ["C", 0.8333, 0.5, 0.1196], ["C", 0.0, 0.8333, 0.1196], ["C", 0.0, 0.3333, 0.1196], ["Si", 0.1667, 0.6667, 0.1594], ["Si", 0.3333, 0.0, 0.1594], ["Si", 0.1667, 0.1667, 0.1594], ["Si", 0.3333, 0.5, 0.1594], ["Si", 0.5, 0.8333, 0.1594], ["Si", 0.5, 0.3333, 0.1594], ["Si", 0.6667, 0.6667, 0.1594], ["Si", 0.8333, 0.0, 0.1594], ["Si", 0.6667, 0.1667, 0.1594], ["Si", 0.8333, 0.5, 0.1594], ["Si", 0.0, 0.8333, 0.1594], ["Si", 0.0, 0.3333, 0.1594], ["C", 1.0, 0.5, 0.1726], ["C", 0.1667, 0.8333, 0.1726], ["C", 0.0, 0.0, 0.1726], ["C", 0.1667, 0.3333, 0.1726], ["C", 0.3333, 0.6667, 0.1726], ["C", 0.3333, 0.1667, 0.1726], ["C", 0.5, 0.5, 0.1726], ["C", 0.6667, 0.8333, 0.1726], ["C", 0.5, 1.0, 0.1726], ["C", 0.6667, 0.3333, 0.1726], ["C", 0.8333, 0.6667, 0.1726], ["C", 0.8333, 0.1667, 0.1726], ["Si", 1.0, 0.5, 0.2125], ["Si", 0.1667, 0.8333, 0.2125], ["Si", 0.0, 0.0, 0.2125], ["Si", 0.1667, 0.3333, 0.2125], ["Si", 0.3333, 0.6667, 0.2125], ["Si", 0.3333, 0.1667, 0.2125], ["Si", 0.5, 0.5, 0.2125], ["Si", 0.6667, 0.8333, 0.2125], ["Si", 0.5, 1.0, 0.2125], ["Si", 0.6667, 0.3333, 0.2125], ["Si", 0.8333, 0.6667, 0.2125], ["Si", 0.8333, 0.1667, 0.2125], ["C", 0.1667, 0.6667, 0.2258], ["C", 0.3333, 0.0, 0.2258], ["C", 0.1667, 0.1667, 0.2258], ["C", 0.3333, 0.5, 0.2258], ["C", 0.5, 0.8333, 0.2258], ["C", 0.5, 0.3333, 0.2258], ["C", 0.6667, 0.6667, 0.2258], ["C", 0.8333, 0.0, 0.2258], ["C", 0.6667, 0.1667, 0.2258], ["C", 0.8333, 0.5, 0.2258], ["C", 0.0, 0.8333, 0.2258], ["C", 0.0, 0.3333, 0.2258], ["H", 0.1667, 0.6667, 0.2484], ["H", 0.3333, 0.0, 0.2484], ["H", 0.1667, 0.1667, 0.2484], ["H", 0.3333, 0.5, 0.2484], ["H", 0.5, 0.8333, 0.2484], ["H", 0.5, 0.3333, 0.2484], ["H", 0.6667, 0.6667, 0.2484], ["H", 0.8333, 0.0, 0.2484], ["H", 0.6667, 0.1667, 0.2484], ["H", 0.8333, 0.5, 0.2484], ["H", 0.0, 0.8333, 0.2484], ["H", 0.0, 0.3333, 0.2484], ["Ge", 0.0443, 0.4806, 0.7855], ["Ge", 0.6864, 0.6451, 0.6948], ["O", 0.1393, 0.488, 0.8165], ["O", 0.5667, 0.6651, 0.6715], ["O", 0.4887, 0.4959, 0.6125], ["O", 0.9998, 0.0013, 0.9664], ["O", 0.1714, 0.3615, 0.9665], ["O", 0.2538, 0.8078, 0.7086], ["O", 0.3362, 0.4941, 0.9228], ["O", 0.4385, 0.1454, 0.7128], ["O", 0.3108, 0.1926, 0.963], ["Ge", 0.7707, 0.1932, 0.8801], ["O", 0.4479, 0.0777, 0.8453], ["Ge", 0.6107, 0.3056, 0.7103], ["O", 0.985, 0.0154, 0.6134], ["O", 0.668, 0.8228, 0.9679], ["Ge", 0.602, 0.1198, 0.825], ["O", 0.8465, 0.1807, 0.6131], ["O", 0.8292, 0.4745, 0.6572], ["O", 0.6775, 0.2126, 0.9077], ["O", 0.5606, 0.6907, 0.7988], ["O", 0.8358, 0.6612, 0.9657], ["Ge", 0.4864, 0.0506, 0.6873], ["O", 0.7742, 0.9913, 0.6594], ["O", 0.0267, 0.7329, 0.9129], ["Ge", 0.6947, 0.3563, 0.7775], ["O", 0.0079, 0.9966, 0.8638], ["Ga", 0.7827, 0.9766, 0.9457], ["O", 0.0805, 0.6542, 0.7753], ["O", 0.3188, 0.7903, 0.9161], ["O", 0.2432, 0.403, 0.8642], ["Ge", 0.9215, 0.0961, 0.6379], ["Ge", 0.1716, 0.3698, 0.8982], ["O", 0.9901, 0.4883, 0.6124], ["O", 0.3564, 0.6093, 0.7101], ["Ge", 0.0193, 0.0196, 0.827], ["O", 0.3728, 0.7676, 0.7582], ["O", 0.1988, 0.2378, 0.9174], ["Ge", 0.2737, 0.9379, 0.8368], ["Ge", 0.2033, 0.8523, 0.9033], ["O", 0.1871, 0.5469, 0.6642], ["O", 0.4798, 0.9801, 0.9651], ["O", 0.3677, 0.9764, 0.6594], ["O", 0.9654, 0.2336, 0.886], ["O", 0.3272, 0.6862, 0.6119], ["O", 0.7101, 0.9437, 0.7646], ["Ge", 0.3947, 0.7872, 0.7218], ["O", 0.6229, 0.9702, 0.8186], ["O", 0.6051, 0.462, 0.7015], ["O", 0.6829, 0.3181, 0.6131], ["O", 0.0018, 0.5145, 0.7065], ["Ge", 0.2033, 0.3741, 0.8281], ["O", 0.1733, 0.336, 0.6124], ["Ga", 0.6237, 0.8285, 0.6469], ["O", 0.1288, 0.801, 0.9646], ["Ge", 0.2508, 0.8088, 0.7763], ["Ge", 0.6864, 0.8757, 0.7993], ["O", 0.9615, 0.9314, 0.7585], ["O", 0.8781, 0.0519, 0.7139], ["O", 0.3417, 0.4105, 0.6623], ["Ge", 0.8995, 0.6544, 0.647], ["O", 0.7353, 0.0132, 0.8736], ["O", 0.9173, 0.986, 0.9185], ["O", 0.2395, 0.9493, 0.7595], ["Ge", 0.6681, 0.3465, 0.9293], ["O", 0.098, 0.4058, 0.7591], ["O", 0.0673, 0.1416, 0.6623], ["O", 0.8478, 0.898, 0.814], ["O", 0.7123, 0.3437, 0.7411], ["O", 0.3387, 0.6757, 0.9645], ["O", 0.8312, 0.7296, 0.6717], ["O", 0.5028, 0.9847, 0.6124], ["O", 0.648, 0.3039, 0.9651], ["O", 0.4899, 0.4893, 0.9658], ["O", 0.12, 0.3279, 0.7062], ["O", 0.6649, 0.8191, 0.6113], ["Ge", 0.8122, 0.916, 0.7396], ["O", 0.9216, 0.2883, 0.6592], ["Ge", 0.1956, 0.5128, 0.9465], ["O", 0.8349, 0.4938, 0.924], ["O", 0.1924, 0.842, 0.6136], ["Ge", 0.9021, 0.0374, 0.8848], ["Ge", 0.9652, 0.6439, 0.9452], ["O", 0.0646, 0.1978, 0.8192], ["Ge", 0.0498, 0.1351, 0.6986], ["O", 0.433, 0.7762, 0.6574], ["Ga", 0.125, 0.0566, 0.9367], ["Ge", 0.3827, 0.3613, 0.9393], ["Ge", 0.8414, 0.3548, 0.6321], ["Ge", 0.0449, 0.4136, 0.6833], ["O", 0.5776, 0.1888, 0.7932], ["O", 0.7432, 0.248, 0.847], ["O", 0.3131, 0.8465, 0.8104], ["Ge", 0.3469, 0.8495, 0.631], ["O", 0.0758, 0.7385, 0.6617], ["O", 0.1576, 0.9838, 0.8185], ["O", 0.8482, 0.6758, 0.6138], ["O", 0.4092, 0.4649, 0.754], ["O", 0.6551, 0.2192, 0.6826], ["O", 0.8306, 0.1457, 0.9647], ["O", 0.1977, 0.8325, 0.8663], ["Ga", 0.2521, 0.4523, 0.7376], ["Ge", 0.3676, 0.588, 0.6699], ["O", 0.8596, 0.3923, 0.7923], ["O", 0.3333, 0.1945, 0.6146], ["Ge", 0.4608, 0.8523, 0.9402], ["O", 0.3644, 0.4035, 0.8127], ["O", 0.0963, 0.4673, 0.9149], ["Ge", 0.3321, 0.3498, 0.6276], ["O", 0.513, 0.3503, 0.9181], ["O", 0.5404, 0.939, 0.7072], ["O", 0.1615, 0.0839, 0.7156], ["O", 0.0296, 0.5205, 0.9645], ["O", 0.6982, 0.7436, 0.725], ["Ge", 0.0763, 0.6998, 0.6974], ["O", 0.243, 0.0197, 0.9151], ["Ge", 0.4923, 0.5118, 0.7872], ["O", 0.6184, 0.9118, 0.9222], ["O", 0.9946, 0.7688, 0.7197], ["O", 0.6399, 0.4812, 0.7862], ["Ge", 0.0993, 0.9323, 0.7383]]}, "definitions": "The barrier for holes is the channel's valence edge less the insulator's, and that for electrons is the insulator's conduction edge less the channel's. By our own rule, the glass's valence edge passes over one filled level for every 20 anions, which in oxides usually puts it 0.2 to 0.7 eV under the highest, and with nitrogen can put it further. Its conduction edge passes over up to as many empty levels that are spread over fewer than ten atoms.", "run_times": ["r²SCAN and HSE06 on the channel's crystal (8 atoms): 8 s on 16 vCPUs (Intel Xeon).", "melt, quench and vibrations of the glass with PET-MAD, 6 runs (115 atoms): 2,161 to 2,364 s each on 4 vCPUs (AMD EPYC).", "r²SCAN relaxation of the glass in the DFT code, 6 runs (115 atoms): 174 to 769 s each on 16 vCPUs (AMD EPYC, Intel Xeon).", "levels of the glass in the DFT code, once with HSE06 and twice with dielectric-dependent PBE0, 6 runs (115 atoms): 509 to 985 s each on 16 vCPUs (AMD EPYC, Intel Xeon).", "melt and quench of the insulator on the channel with PET-MAD, 10 runs (289 atoms): 1,034 to 2,108 s each on 16 vCPUs (AMD EPYC, Intel Xeon).", "r²SCAN relaxation of the stack in the DFT code, 10 runs (385 atoms): 196 to 466 s each on 16 vCPUs (AMD EPYC, Intel Xeon)."]}